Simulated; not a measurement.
{"formula": "Y3Cr2N6", "space_group": "C2/m", "property": "band gap", "method": {"name": "HSE06, without phonons or spin–orbit coupling", "program": "dft", "known_error": "In our tests HSE06 left no gap in two magnets that are measured to have one of about 1 eV or more."}, "notes": ["The calculation keeps the crystal's symmetry, so it could miss a gap that needs orbitals or charges to order, or atoms to pair.", "The remaining notes are on the crystal's structure and ground state.", "The crystal's structure is within 0.1 Å of space group Immm.", "r²SCAN can give a metal moments that are too large, or that the real one lacks, and can choose the wrong order."], "caution": "The crystal's structure or ground state is in some doubt; see the notes after the results.", "structure": {"cell": {"a": 19.123, "b": 3.612, "c": 3.894, "beta": 101.66}, "sites": [["Y", "2a", 0, 0, 0], ["Y", "4i", 0.1783, 0, 0.1812], ["Cr", "4i", 0.3971, 0, 0.3949], ["N", "4i", 0.08, 0, 0.5775], ["N", "4i", 0.3019, 0, 0.3072], ["N", "4i", 0.4108, 0, 0.9138]], "relaxed_in": "r²SCAN", "starting_structure": "a calculated one from the Alexandria database"}, "values": {"band_gap_eV": 0.0}, "ground_state": {"method": "r²SCAN", "program": "dft", "energy_above_hull_meV_per_atom": 140, "band_gap_eV": 0.0, "magnetic_order": "antiferromagnetic"}, "notes_on_the_results": {"notes": ["The remaining notes are on the crystal's structure and ground state.", "The crystal's relaxation began in space group I4/mmm with 11 atoms in the primitive cell, and didn't keep that symmetry.", "Against the structure on which the magnetic orders were first compared, the lowest one's relaxation strains the crystal by up to 3.8% and shifts atoms by up to 0.09 Å."]}, "run_times": {"this_property": ["HSE06 single point with band energies (22 atoms, 80 k-points, bands at 10 k-points, spin-polarised): 2.6 min on 16 vCPUs (AMD EPYC).", "HSE06 single point with band energies (22 atoms, 80 k-points, bands at 10 k-points, spin-polarised): 64 s on 32 vCPUs (AMD EPYC).", "PBEsol+U single point, 5 runs (22 atoms, 10 k-points, spin-polarised): 9 to 18 s each on 4 vCPUs (AMD EPYC), summing to 70 s.", "PBEsol+U search for the lowest filling of the orbitals (22 atoms, 10 k-points, spin-polarised, light settings): 3.1 min on 4 vCPUs (AMD EPYC).", "Together these used 93 vCPU-minutes."]}}